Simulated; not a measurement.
{"formula": "Y4NSeS2", "space_group": "P2/m", "property": "orbital make-up of the electronic states", "method": {"name": "r²SCAN, with Löwdin's projections of the states", "program": "our DFT code", "known_error": "In our tests on 61 crystals, our DFT code and VASP agreed within 0.05 eV on a centre and 1 point on a share nine times in ten, but another choice of orbitals often changes a share by 10 to 60% of itself, and typically moves a centre by 0.1 eV, or by 0.3 for an early metal's d and 0.7 for a metal's p."}, "notes": ["Our DFT code projects the states on free atoms' orbitals, made orthogonal by Löwdin's method, and our own script averages over energy, so counts and shares are approximate.", "A shell's centre is the mean energy of the middle 80% of its filled states, over all its element's atoms, and its marks are the means around their 10% and 90% points. Its count includes its share of the bonds, so a formally empty shell has one too.", "What a shell has below the lowest energy that is counted, as in the 2s bands of N, O and F, is left out, so its count can be short.", "Energies are from the Fermi level, and states are counted down to −12 eV. A shell may have gaps between its marks, so its centre is a mean and needn't be a level. Weight in a distant band can pull a mark far out, and the centre too.", "Densities of states are of both spins, and are converged to about 5%, except beside narrow peaks and in dips. Those at the Fermi level are averaged over about 0.1 eV, so beside a steep edge they take in its tail.", "The rest of the states lies in shells that aren't named, such as most elements' outer s, or in no orbital, as between the atoms. Most metals' empty p shells aren't projected on, so their neighbours' counts and shares take in part of that weight.", "The d shell of Y is wide enough to take in part of the neighbours' states, so its weight in the filled states and at the Fermi level can be too high.", "These states are calculated without spin–orbit coupling, which would split Se 4p."], "structure": {"cell": {"a": 6.632, "b": 3.8, "c": 6.81, "beta": 108.86}, "sites": [["Y", "2m", 0.2378, 0, 0.786], ["Y", "2n", 0.2203, 0.5, 0.2106], ["N", "1a", 0, 0, 0], ["Se", "1f", 0, 0.5, 0.5], ["S", "1e", 0.5, 0.5, 0], ["S", "1g", 0.5, 0, 0.5]], "relaxed_in": "r²SCAN", "starting_structure": "a calculated one from the Alexandria database"}, "values": {"filled_shells": {"Y 4d": {"electrons_per_atom": 1.8, "centre_eV": -3.48, "lower_mark_eV": -6.2, "upper_mark_eV": -0.4}, "N 2p": {"electrons_per_atom": 4.2, "centre_eV": -3.92, "lower_mark_eV": -4.6, "upper_mark_eV": -3.5}, "Se 4p": {"electrons_per_atom": 4.6, "centre_eV": -5.15, "lower_mark_eV": -6.4, "upper_mark_eV": -3.9}, "S 3p": {"electrons_per_atom": 4.7, "centre_eV": -5.1, "lower_mark_eV": -6.5, "upper_mark_eV": -3.6}}, "states_at_the_fermi_level_per_eV_per_atom": 0.36, "mean_states_per_eV_per_atom_in_ranges_from_the_fermi_level": {"−1.5 to 0 eV": 0.23, "−0.3 to 0 eV": 0.27, "0 to 0.3 eV": 0.33, "0 to 1.5 eV": 0.46}, "shares_at_the_fermi_level_percent": {"Y 4d": 84, "S 3p": 5, "N 2p": 2, "Se 4p": 2, "the rest": 6}, "states_at_the_fermi_level_per_eV_per_atom_of_its_element": {"Y 4d": 0.6, "N 2p": 0.066, "Se 4p": 0.051, "S 3p": 0.078}}, "ground_state": {"method": "r²SCAN", "program": "our DFT code", "energy_above_hull_meV_per_atom": 82, "magnetic_order": "none"}, "notes_on_the_results": {"notes": ["Within 1.5 eV of the Fermi level the density of states, per eV and atom and averaged over about 0.1 eV, is highest (0.67) at the upper end of that range. Within 1.5 eV of the Fermi level it is lowest (0.11) at the lower end of that range."]}, "run_times": {"this_property": ["Our DFT code, r²SCAN single point with density of states (8 atoms, 324 k-points, 1,870-point k-mesh for the density of states): 25 s on 16 vCPUs (AMD EPYC)."]}}